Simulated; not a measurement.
{"formula": "Cu3(OH)2F4", "space_group": "P2_1/c", "property": "band gap", "method": {"name": "HSE06, without phonons or spin–orbit coupling", "program": "dft", "known_error": "In our tests on nine magnetic oxides of copper, HSE06's gap was always wider than the measured one, by 1.4 eV on average."}, "notes": ["The least direct gap is taken within one spin.", "Excitations within a partly filled d shell can absorb light far below this gap.", "The remaining notes are on the crystal's structure and ground state.", "r²SCAN can choose the wrong magnetic order, or give one to a crystal that really has none."], "caution": "The crystal's structure or ground state is in some doubt; see the notes after the results.", "structure": {"cell": {"a": 5.537, "b": 4.802, "c": 9.802, "beta": 121.45}, "sites": [["Cu", "2a", 0, 0, 0], ["Cu", "4e", 0.3372, 0.0466, 0.8251], ["O", "4e", 0.3309, 0.1669, 0.0147], ["H", "4e", 0.3349, 0.1366, 0.5451], ["F", "4e", 0.045, 0.2021, 0.1823], ["F", "4e", 0.3275, 0.6362, 0.1501]], "relaxed_in": "r²SCAN", "starting_structure": "a measured one from the Crystallography Open Database"}, "values": {"band_gap_eV": 4.55, "gap_type": "between opposite spins", "valence_top_at": "Γ", "conduction_bottom_at": "Γ", "least_direct_gap_eV": 4.61, "least_direct_gap_at": "Γ", "sizes_of_the_largest_moments_within_atomic_spheres_μB": {"Cu": 0.8}}, "ground_state": {"method": "r²SCAN", "program": "dft", "energy_above_hull_meV_per_atom": 0, "band_gap_eV": 1.42, "magnetic_order": "ferrimagnetic", "kind_of_order_is_decided_in_this_method": false}, "notes_on_the_results": {"notes": ["The valence top is in the majority spin, and the conduction bottom in the other.", "The remaining notes are on the crystal's structure and ground state.", "The magnetic order is undecided, since the lowest states are too close to rank with confidence."]}, "run_times": {"this_property": ["HSE06 single point with band energies (22 atoms, 36 k-points, bands at 5 k-points, spin-polarised): 64 s on 16 vCPUs (AMD EPYC)."]}}